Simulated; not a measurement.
{"formula": "CdSn2S2Br2", "space_group": "C2/m", "property": "spin–orbit splittings at the band edges", "method": {"name": "r²SCAN with spin–orbit coupling", "program": "dft", "known_error": "In our tests on 11 semiconductors with no atom heavier than tellurium, r²SCAN's split-off energies were typically 5% under the measured ones (in Carrier and Wei, arXiv:cond-mat/0403409), while its gaps are usually too narrow, and its spin splittings have had only one test against measurement (Sakano et al., arXiv:1205.3005)."}, "notes": ["The bands, and so the gap, were made self-consistent with spin–orbit coupling, with no atom moved.", "The crystal has an inversion, which with time reversal keeps every level twofold, so no band's spins are split.", "Coordinates of k are in the reciprocal axes of the conventional cell.", "The remaining notes are on the crystal's structure and ground state.", "The gap in r²SCAN+rVV10 is typically 20 to 30% too narrow, by our tests."], "values": {"r²SCAN_gap_without_the_coupling_eV": 2.0, "r²SCAN_gap_with_the_coupling_eV": 1.98, "valence_top_at": "near k = (0.54, 0, 0.08)", "conduction_bottom_at": "near k = (0, 0.31, 0)", "valence_spin_splitting_meV": 0, "valence_spin_splitting_coefficient_α_eV_Å": 0, "conduction_spin_splitting_meV": 0, "conduction_spin_splitting_coefficient_α_eV_Å": 0}, "structure": {"cell": {"a": 14.024, "b": 4.037, "c": 8.138, "beta": 121.26}, "sites": [["Cd", "2a", 0, 0, 0], ["Sn", "4i", 0.1511, 0, 0.5586], ["S", "4i", 0.2042, 0, 0.291], ["Br", "4i", 0.4533, 0, 0.1917]], "relaxed_in": "r²SCAN+rVV10", "starting_structure": "a calculated one from the Alexandria database"}, "ground_state": {"method": "r²SCAN+rVV10", "program": "dft", "energy_above_hull_meV_per_atom": 26, "magnetic_order": "none"}, "notes_on_the_results": {"notes": ["Without the coupling, neither edge is a threefold level that lies clear of the other bands, so no split-off energy is given."]}, "run_times": {"this_property": ["r²SCAN single point, 2 runs (7 atoms): 6 s (48 k-points) and 12 s (189 k-points) on 4 vCPUs (Intel Xeon).", "r²SCAN single point with band energies, 3 runs (7 atoms, 48 k-points): from 9 s (bands at 15 k-points) to 26 s (bands at 107 k-points) on 4 vCPUs (Intel Xeon), summing to 52 s.", "r²SCAN+SOC single point with band energies (7 atoms, 48 k-points, with a search for the band edges over many further k-points): 5 s on 16 vCPUs (AMD EPYC).", "Together these used 6.0 vCPU-minutes."]}}